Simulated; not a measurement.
{"formula": "WCo7", "space_group": "P-6m2", "property": "barrier to an atom's migration", "of": {"atom": "Co", "mechanism": "vacancy", "path": "the easiest"}, "method": {"name": "r²SCAN in a supercell, on paths from nudged elastic bands in the learned potential PET-OMat", "program": "The DFT code, with UPET 0.3.1 and ASE 3.30 for the paths", "known_error": "For vacancies in eight pure metals in our tests, plain r²SCAN missed measured barriers by 0.12 eV on average."}, "notes": ["The barrier is the least energy, above the lowest form of one isolated vacancy, at which the hops that were found join into an endless path. The energy to make the vacancy, its binding to other defects, and zero-point motion are left out.", "The supercell has 48 atoms and repeats every 8.7 Å, with the crystal's lattice held. The vacancy is neutral, since the crystal is a metal.", "For such a defect a potential can be much farther from DFT than for a simple ion in a salt. PET-OMat takes no spins as input, and learned mostly from parallel ones.", "An element's sites are numbered in the order in which the structure lists them.", "Fixed settings of the search for hops, unless a run says otherwise: BFGS relaxes the defect's forms to 0.015 eV/Å or for 150 steps, whichever comes first. A band starts with 5 to 9 images between its ends, and has springs of 1 eV/Å² and the improved tangent. FIRE moves it to 0.3 eV/Å or for 25 steps, and then, with its top image climbing and looser limits for the others, to 0.04 eV/Å or for 80 steps. A band that passes a resting place is split there. A top image that hasn't settled is then moved on its own, by BFGS. A hop is given up if its ends relax to other places, if over 0.12 eV/Å is left on its top image, or if an atom jumps over 2.2 Å between images. In a larger cell BFGS relaxes each form and saddle to 0.01 eV/Å or for 110 steps, with a saddle kept from moving along its band. Any band still running 120 minutes into the search is stopped, and so is any relaxation at 180 minutes.", "Fixed settings of DFT's correction of a hop: it takes up to 10 quasi-Newton steps, which start from the potential's force constants and move no atom over 0.2 Å. They end once the next is predicted to change the energy by under 0.02 eV, or 0.06 after the last that is allowed, and that change is added. A saddle whose first forces reach 0.15 eV/Å (rms) is also tested by a step off it, if any step is left.", "The values leave out spin–orbit coupling.", "The remaining notes are on the crystal's structure and ground state.", "r²SCAN puts the magnetic metals Cr, Fe and Co too low in energy beside many of their compounds, so one that has been made can seem unstable, most of all where that element is among its competing phases.", "r²SCAN can give a metal moments that are too large, or that the real one lacks, and can choose the wrong order."], "caution": "Some of these results are doubtful; see the notes after them.", "values": {"barrier_eV": 0.85, "path_crosses_the_crystal": "in all three directions", "hops_calculated_in_DFT": [{"between": "Co3 and Co3", "length_Å": 2.43, "direction": "along a", "saddle_above_the_lowest_form_eV": 0.52}, {"between": "Co2 and Co2", "length_Å": 2.53, "direction": "along a", "saddle_above_the_lowest_form_eV": 0.72}, {"between": "Co2 and Co1", "length_Å": 2.49, "saddle_above_the_lowest_form_eV": 0.85}, {"between": "Co3 and Co1", "length_Å": 2.52, "direction": "along a", "saddle_above_the_lowest_form_eV": 0.95}, {"between": "Co3 and Co2", "length_Å": 2.48, "saddle_above_the_lowest_form_eV": 0.97}, {"between": "Co2 and Co2", "length_Å": 2.5, "direction": "along a", "saddle_above_the_lowest_form_eV": 1.04}, {"between": "Co3 and Co3", "length_Å": 2.6, "direction": "along a", "saddle_above_the_lowest_form_eV": 1.13}], "energy_above_the_lowest_form_eV": {"Co3": 0.0, "Co2": 0.06, "Co1": 0.18}, "neighbours_of_the_moving_atom": {"at_the_limiting_saddle": "4 Co at 2.31 Å and 2 W at 2.69 Å", "nearest_other_atom_there": "Co at 2.82 Å", "nearest_Co_there_had_they_not_moved": "2.17 Å", "nearest_Co_when_it_is_on_its_lattice_site": "12 at 2.50 Å"}, "by_the_learned_potential_alone": {"barrier_without_size_correction_eV": 1.2, "energies_along_the_limiting_hop_without_size_correction_eV": [0.0, 0.28, 0.82, 1.2, 1.03, 0.57, 0.29], "limiting_hop_bows_by_Å": 0.0}}, "structure": {"cell": {"a": 5.03, "c": 4.048}, "sites": [["W", "1a", 0, 0, 0], ["Co", "1d", "1/3", "2/3", 0.5], ["Co", "3j", 0.4991, 0.5009, 0], ["Co", "3k", 0.8277, 0.1723, 0.5]], "relaxed_in": "r²SCAN", "starting_structure": "an ordered model of a disordered alloy, made by putting other elements into a structure from the Materials Project or the Crystallography Open Database and relaxing it with the learned potential PET-OMat"}, "ground_state": {"method": "r²SCAN", "program": "dft", "energy_above_hull_meV_per_atom": 161, "magnetic_order": "ferromagnetic"}, "notes_on_the_results": {"notes": ["The potential's own values come from structures that the learned potential PET-OMat relaxed and DFT didn't. The potential was trained on PBE.", "As the potential relaxes it in this supercell, without DFT, the vacancy is lowest at Co2. It is 0.05 eV higher at Co3 and 0.29 eV higher at Co1.", "For 1 of the other forms, DFT's energy is that of a structure which the potential relaxed and DFT didn't, since DFT's forces on it were already small. Only hops between Co's own sites were tried, though in an alloy a path through another element's may be lower.", "The barrier isn't corrected for the strain between the defect and its periodic copies, which is often worth 0.1 eV. The potential's correction, from a cell of 288 atoms (15.6 Å), wasn't applied, since the potential is too far from r²SCAN here.", "The supercell's net moment is 53.1 μB with the vacancy at rest, and 53.7 at the saddle, where the moving Co has 2.0. Each was started from one pattern of spins, and other states of the spins or orbitals, which weren't searched, could shift the barrier.", "On the potential's vacancy and saddle, r²SCAN found forces of 0.14 eV/Å (rms). Relaxing them in r²SCAN moved atoms by up to 0.05 Å. That took 1 step for the vacancy and 1 step for the saddle.", "In the supercell the potential has 1.20 eV for the saddle that limits its own easiest path, and on the same structures, with no atom moved, a second potential, MACE-MPA-0, has 1.42 eV.", "The search follows a limited number of forms and hops, and can miss a lower path. Of 9 candidate hops, 7 were followed to a saddle."]}, "run_times": {"this_property": ["The learned potential PET-OMat, relaxations and nudged elastic bands for a vacancy's hops (47 atoms, at least 7 paths, minima and saddles relaxed again with 287 atoms): 2.2 min on 16 vCPUs (AMD EPYC).", "The learned potential PET-OMat, finite-difference Hessian to precondition DFT's steps, 10 runs (47 atoms): 21 to 31 s each on 4 vCPUs (AMD EPYC), summing to 4.3 min.", "r²SCAN single point, 24 runs (47 atoms, 100 k-points, spin-polarised): 1.8 to 5.2 min each on 16 vCPUs, summing to 97 min.", "Together these used 27 vCPU-hours."]}}